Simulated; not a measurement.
{"formula": "C18H15NO4", "space_group": "P-1", "property": "effective masses", "method": {"name": "r²SCAN+rVV10 without spin–orbit coupling or phonons, as the bare bands' conductivity masses, averaged over each edge's carriers at 300 K", "program": "The DFT code and BoltzTraP2 26.3.1"}, "notes": ["A carrier's mass is the harmonic mean over directions.", "The distance to the next band is the least at one k-point, among the states within 0.1 eV of the edge.", "A density-of-states mass gives the effective density of states at 300 K, and can lie under the conductivity mass where a band isn't parabolic.", "Values are capped at 50 mₑ. A heavier mass is only rough, and the interpolation's noise can make it far too light.", "Coordinates of k are in the reciprocal axes of the conventional cell.", "The remaining notes are on the crystal's structure and ground state.", "In a crystal of molecules, the gap in r²SCAN+rVV10 was typically 35 to 45% narrower than by G₀W₀ in our tests."], "caution": "Some of these results are doubtful; see the notes after them.", "structure": {"cell": {"a": 5.643, "b": 7.952, "c": 15.499, "alpha": 101.34, "beta": 96.04, "gamma": 91.63}, "sites": [["C", "2i", -0.0022, 0.2397, 0.2006], ["C", "2i", 0.0173, 0.6868, 0.1313], ["C", "2i", 0.0317, 0.9142, 0.3683], ["C", "2i", 0.0447, 0.1891, 0.7122], ["C", "2i", 0.061, 0.6082, 0.6442], ["C", "2i", 0.0758, 0.3621, 0.2767], ["C", "2i", 0.091, 0.7992, 0.2163], ["C", "2i", 0.1246, 0.2114, 0.1272], ["C", "2i", 0.1761, 0.6938, 0.0651], ["C", "2i", 0.249, 0.0117, 0.3793], ["C", "2i", 0.2887, 0.4558, 0.2773], ["C", "2i", 0.3068, 0.8959, 0.2295], ["C", "2i", 0.3364, 0.3085, 0.1289], ["C", "2i", 0.381, 0.7928, 0.0836], ["C", "2i", 0.3893, 0.0026, 0.3105], ["C", "2i", 0.4182, 0.4302, 0.2052], ["C", "2i", 0.4393, 0.186, 0.979], ["C", "2i", 0.5044, 0.2315, 0.4725], ["H", "2i", 0.0076, 0.6932, 0.5987], ["H", "2i", 0.0313, 0.4761, 0.6069], ["H", "2i", 0.0724, 0.0765, 0.5762], ["H", "2i", 0.0576, 0.1159, 0.0697], ["H", "2i", 0.1278, 0.6163, -0.0004], ["H", "2i", 0.1669, 0.837, 0.8033], ["H", "2i", 0.2121, 0.2642, 0.7225], ["H", "2i", 0.2519, 0.6322, 0.6646], ["H", "2i", 0.3515, 0.5551, 0.3346], ["H", "2i", 0.3305, 0.8352, 0.5363], ["H", "2i", 0.3877, 0.6135, 0.9313], ["H", "2i", 0.4186, 0.4942, 0.7945], ["H", "2i", 0.4443, 0.9231, 0.6839], ["H", "2i", 0.4797, 0.3184, 0.4261], ["H", "2i", 0.4879, 0.6971, 0.4598], ["O", "2i", 0.1678, 0.4074, 0.8825], ["O", "2i", 0.2786, 0.0746, 0.9568], ["O", "2i", 0.3043, 0.1129, 0.4606], ["O", "2i", 0.45, 0.8915, 0.1641], ["N", "2i", 0.4738, 0.2976, 0.058]], "relaxed_in": "r²SCAN+rVV10", "starting_structure": "a measured one from the Crystallography Open Database"}, "values": {"electron_mass_mₑ": 2.5, "electron_masses_by_direction_mₑ": {"at 4° from a": 1.0, "at 2° from b": 5.5, "normal to the ab plane": 17}, "electron_density_of_states_mass_mₑ": 2.7, "effective_density_of_conduction_states_at_300_K_per_cm3": 1.1e+20, "conduction_bottom_at": "zone-boundary point k = (0.5, 0, −0.5)", "distance_to_the_next_conduction_band_eV": 0.09, "hole_mass_mₑ": 8.5, "hole_masses_by_direction_mₑ": {"at 4° from b": 3.9, "at 6° from a": 10, "normal to the ab plane": "over 50"}, "hole_density_of_states_mass_mₑ": 6.3, "effective_density_of_valence_states_at_300_K_per_cm3": 4e+20, "valence_top_at": "zone-boundary point k = (0, 0.5, −0.5)", "distance_to_the_next_valence_band_eV": 0.09}, "ground_state": {"method": "r²SCAN+rVV10", "program": "dft", "energy_above_hull_meV_per_atom": 211, "magnetic_order": "none"}, "notes_on_the_results": {"notes": ["Holes, whose edge lies at the zone-boundary point k = (0, 0.5, −0.5): 3.94 mₑ at 4° from b, 10.5 at 6° from a and 230 normal to the ab plane, with a harmonic mean of 8.48. Their density-of-states mass, with all bands and valleys, is 6.32 mₑ. At the edge's own wavevector, the next band lies 0.30 eV lower. Among the states within 0.1 eV of the edge, that vertical distance falls to about 0.09 eV."], "on_the_method": {"known_error": "We have no test on crystals of molecules or on bands as narrow as its holes', whose masses depend strongly on the functional, and whose real carriers often hop as small polarons."}}, "run_times": {"this_property": ["r²SCAN+rVV10 single point with band energies, 5 runs (76 atoms, 18 k-points): from 9 s (bands at 7 k-points) to 3.2 min (bands at 297 k-points) on 16 vCPUs, summing to 6.2 min.", "BoltzTraP2, band interpolation and Boltzmann transport (76 atoms, 4 bands, 315 irreducible k-points): 4 s on 4 vCPUs (AMD EPYC).", "Together these used 99 vCPU-minutes."]}}